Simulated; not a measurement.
{"formula": "PaRu3H", "space_group": "Pm-3m", "property": "Bader charges", "method": {"name": "r²SCAN, with Bader's analysis of the density", "program": "our DFT code", "known_error": "In our tests on over 100 crystals, our DFT code's and VASP's mean charges of an element differed by 0.01 e in the median, and by about 0.3 e at most, in perchlorates, where our DFT code's match a calculation with all the electrons."}, "notes": ["A Bader charge is not an oxidation state: in a salt it's usually smaller, and in an alloy it also counts how the atoms share the space.", "Our own script averages the atoms' charges, and gives any maximum of the density on a bond between two like atoms of a non-metal or metalloid to those atoms.", "Electrons between the atoms, as in an electride, count as an atom's unless the density has a maximum there.", "The values leave out spin–orbit coupling.", "The remaining notes are on the crystal's structure and ground state.", "Few compounds of Pa have been made, so a missing competing phase is likelier than usual.", "DFT can miss strong correlation in the 5f bands of protactinium, so the real states at the Fermi level may be quite different."], "structure": {"cell": {"a": 4.053}, "sites": [["Pa", "1a", 0, 0, 0], ["Ru", "3c", 0, 0.5, 0.5], ["H", "1b", 0.5, 0.5, 0.5]], "relaxed_in": "r²SCAN", "starting_structure": "a calculated one from the Open Quantum Materials Database"}, "values": {"mean_charges_e": {"Pa": 1.47, "Ru": -0.43, "H": -0.19}, "mean_basin_volumes_Å3": {"Pa": 17.1, "Ru": 15.5, "H": 2.9}}, "ground_state": {"method": "r²SCAN", "program": "our DFT code", "energy_above_hull_meV_per_atom": 0, "magnetic_order": "none"}, "run_times": {"this_property": ["Our DFT code, r²SCAN single point with Bader charges (5 atoms, 1,372 k-points): 6 s on 4 vCPUs (AMD EPYC)."]}}